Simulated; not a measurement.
{"formula": "Sc3Nb2C4", "space_group": "C2/m", "property": "optical response and colour of a metal", "method": {"name": "r²SCAN", "program": "dft", "known_error": "In our tests on 21 metals, its reflectance near 633 nm missed the measured one by 4 percentage points in the median, but by 19 to 28 in copper, TiN and AuAl₂, and in an earlier test by 38 in VN."}, "notes": ["The spectrum is that of independent particles, without local fields or spin–orbit coupling. The free electrons' damping isn't calculated, but taken as 0.1 eV. The transitions between bands are smeared by 0.1 eV, and their lifetimes, which would smooth peaks and dips, are left out.", "A reflectance is a flat surface's at normal incidence, and the colour is that of its mirror reflection in daylight. They and ε are means over polarisations. The film is free-standing and has that mean ε, and the sunlight is AM1.5G. The sphere is far smaller than the wavelength, and a value for a range is a mean over photon energy.", "The lowest plasmon is taken as the first energy at which ε₁ rises through zero with an ε₂ under 2, or under 5 if that zero is sharp. The strongest peak of energy loss can lie far higher. Over 8 eV ε₁ often grazes zero, so the plasmon can be many eV wide, and another zero could have counted. Its energy hasn't been tested against measurement."], "structure": {"cell": {"a": 10.812, "b": 3.289, "c": 8.018, "beta": 120.92}, "sites": [["Sc", "2a", 0, 0, 0], ["Sc", "4i", 0.1965, 0, 0.8039], ["Nb", "4i", 0.3915, 0, 0.62], ["C", "4i", 0.1995, 0, 0.3131], ["C", "4i", 0.4083, 0, 0.118]], "relaxed_in": "r²SCAN", "starting_structure": "a calculated one from the Alexandria database"}, "values": {"unscreened_plasma_energy_of_free_electrons_eV": 2.55, "least_unscreened_plasma_energy_over_polarisations_eV": 2.07, "polarisation_of_plasmon_and_onset": "in the direction in which the crystal conducts best", "lowest_plasmon_eV": 15.36, "interband_onset_eV": null, "reflectance_percent": {"450 nm": 37, "550 nm": 42, "633 nm": 46, "650 nm": 46}, "permittivity_at_633_nm": {"ε1": 5.9, "ε2": 17}, "interband_ε2": {"0.5 eV": 50, "0.75 eV": 25, "1 eV": 15, "1.25 eV": 14, "1.5 eV": 14, "2 eV": 16, "3 eV": 11, "5 eV": 8.9}, "colour_CIELAB": {"L*": 71, "a*": 1, "b*": 6, "C*": 6}, "sunlight_absorbed_by_an_opaque_piece_percent": 54, "daylight_through_a_10_nm_film_percent": 32, "width_of_hyperbolic_range_eV": 0.0, "absorption_of_a_small_sphere_in_water_um2_per_um3": {"400 to 700 nm": 15, "700 to 1350 nm": 6.6}, "mean_interband_ε2_from_800_to_2500_nm": 21}, "ground_state": {"method": "r²SCAN", "program": "dft", "energy_above_hull_meV_per_atom": 83, "magnetic_order": "none"}, "notes_on_the_results": {"notes": ["The free electrons' plasma energy is 2.55 eV (3.0 along b, 2.5 at 7° from a and 2.1 nearly perpendicular to the ab plane). The plasmon is given for light polarised in the direction in which the crystal conducts best. That polarisation's ε₁ first rises through zero at 1.32 eV, but with an ε₂ of 18 that is too damped to count as a plasmon. The lowest zero that is sharp, or has little loss, is the plasmon at 15.36 eV.", "Up to 8 eV, the mean ε₂ of the transitions between bands has a local peak of 17 at 1.9 eV. For light polarised in the direction in which the crystal conducts best, the ε₂ of the transitions between bands is already over 1 at 0.3 eV, the lowest energy that is looked at, so no onset is given. A clear window, in which it stays under 1 just above the plasmon, is looked for only where the plasmon lies under 5 eV.", "At 633 nm, by axis, ε is 3.0 + 14i along b, 4.9 + 14i at 14° from a and 9.8 + 23i at 45° from c. Depending on the polarisation, the reflectance runs from 41 to 53%, a contrast of 12 points.", "The absorption of a small sphere of it in water has no strong, clear peak between 0.5 and 5 eV, but rises to 44 μm² per μm³ by 5 eV. The sphere's plasmon needs ε₁ near −3.5 and a small ε₂.", "From 5.56 eV to 7.00 eV, ε₁ is negative for one polarisation and positive for another, and that is the widest of several such stretches. But to count as hyperbolic it has to be larger in size than ε₂ in both, and no such range is 0.05 eV wide. Within that stretch it comes nearest at 6.04 eV, where ε is −0.53 + 7.4i nearly perpendicular to the bc plane and 1.4 + 7.7i at 5° from c."]}, "run_times": {"this_property": ["r²SCAN single point with independent-particle optics (9 atoms, 525 k-points, 103 bands, k·p interpolation between the k-points): 2.5 min on 4 vCPUs (Intel Xeon)."]}}